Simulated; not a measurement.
{"formula": "HfNi2Si2", "space_group": "I4/mmm", "property": "phonon-limited electrical resistivity", "method": {"name": "Harmonic phonons and their coupling to the electrons by linear response in r²SCAN, without spin–orbit coupling, and then the Boltzmann equation, whose result our own script scales to the converged plasma energy", "program": "dft", "known_error": "In our tests it gave 0.35 to 1.6 times the measured resistivities of 37 compounds, and typically 0.85 times."}, "notes": ["The mesh of phonons stands for a supercell 11 Å wide. The electrons' smearing of 0.4 eV, with which the phonons were calculated, can hide a weak charge-density wave. For the sums over the Fermi surface, the phonons and their coupling were interpolated onto a much denser mesh.", "The resistivity that is given without an axis is the inverse of the conductivity's mean over directions, the mean free path is a mean too, and the plasma energy a root mean square.", "In our tests on 20 superconductors, λ in r²SCAN was typically 1.5 times the value inferred from experiment."], "caution": "Some of these results are doubtful; see the notes after them.", "values": {"resistivity_300K_microohm_cm": 12, "resistivity_by_axis_300K_microohm_cm": {"a": 15, "c": 8.3}, "resistivity_rise_300K_percent_per_K": 0.38, "resistivity_77K_microohm_cm": 1.8, "resistivity_of_8nm_wire_along_best_of_three_axes_300K_microohm_cm": 16, "current_weighted_mean_free_path_300K_nm": 8.8, "drude_lifetime_300K_fs": 13, "electronic_thermal_conductivity_by_wiedemann_franz_300K_W_per_m_K": 61, "plasma_energy_eV": 5.5, "plasma_energy_by_axis_eV": {"a": 4.8, "c": 6.7}, "root_mean_square_fermi_speed_1e6_m_per_s": 0.58, "states_of_both_spins_at_fermi_level_per_eV_per_atom": 0.46, "electron_phonon_coupling_lambda": 0.3, "transport_electron_phonon_coupling": 0.33, "phonon_energy_below_which_half_of_the_transport_coupling_lies_meV": 16, "phonon_energy_below_which_half_of_the_resistivity_at_77K_lies_meV": 15}, "structure": {"cell": {"a": 3.727, "c": 9.607}, "sites": [["Hf", "2a", 0, 0, 0], ["Ni", "4d", 0, 0.5, 0.25], ["Si", "4e", 0, 0, 0.3802]], "relaxed_in": "r²SCAN", "starting_structure": "a calculated one from the Materials Project"}, "ground_state": {"method": "r²SCAN", "program": "dft", "energy_above_hull_meV_per_atom": 0, "magnetic_order": "none"}, "notes_on_the_results": {"notes": ["In μΩ cm, the resistivity is 1207 times the transport coupling, λ_tr, over the square of the plasma energy in eV, times 0.93 for how fully 300 K excites the phonons, and times 0.97 for the rest: the current favours the states that scatter least, and the bands change within kT of the Fermi level. The rise with temperature and the value at 77 K are by Ziman's formula, which at 77 K lay 10 to 80% above the full Boltzmann equation in our tests.", "The wire is a square one along c, the best of three directions at right angles, whose walls scatter every electron diffusely. Wires in other directions may differ: in our two tests on cubic metals, they gave up to 7% more in NiAl, and about twice as much in ReO₃.", "The mean free path isn't scaled to the converged plasma energy, and its convergence with the mesh for the Fermi surface wasn't checked. With an eighth of the points on the mesh for the Fermi surface, the resistivity comes out within 1%, and the wire's differs by 1%. The full mesh's density of states is within 3% of the converged one. The phonons' own mesh wasn't refined. The phonons were calculated directly at none of the wavevectors that would double the primitive cell, so an instability there could be missed."]}, "run_times": {"this_property": ["r²SCAN single point, 2 runs (5 atoms): 5 s (147 k-points) and 7 s (1,600 k-points) on 4 vCPUs.", "r²SCAN relaxation (5 atoms, 576 k-points, 3 steps): 24 s on 4 vCPUs (AMD EPYC 7R43).", "r²SCAN DFPT electron–phonon coupling with its ground state, Boltzmann resistivity and Eliashberg equations (5 atoms, 9×9×9 k-mesh, 3×3×3 q-mesh, 22×22×22 fine k- and q-mesh): 13 min on 60 vCPUs (Intel Xeon).", "Together these used 13 vCPU-hours."]}}